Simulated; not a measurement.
{"series": "Ga in place of Sb at the dislocations of AlSb", "what_changes": "the dislocation", "about": "These values are gathered from the members' own records, and the series may have further members that aren't given here. A pair of members is compared in the methods that have both. The methods disagree on it if two put it in opposite orders, each by more than any stated margin, and it's otherwise too close to tell if one is within that margin. Signs are counted likewise. A percentage is null where the mean size is within the margin. Agreement between methods doesn't show that they're right.", "quantities": [{"quantity": "the binding energy at the best place found, with the Fermi level at mid-gap unless a note says otherwise, in eV (positive for attraction)", "methods_and_checks": ["Plane-wave PAW DFT, on periodic arrays of dislocations 1 to 4 nm apart. r²SCAN relaxed the structures, and the other methods are single points. This kind of calculation missed its small check against measurements. In Si, r²SCAN binds neutral O 44% and neutral B 90% more strongly than measured, and neutral Au 53% more weakly, though measurements average over sites. A weaker check of sites, mostly against images of nitride alloys, passed with 9 of 10: in eight cases in GaN, AlN and diamond (four from one experiment) r²SCAN puts the solute on the observed side of the core, as its size alone would, and in GaN it picks the dislocation that gathers more Al, but not the one that gathers more Mg. Binding energies in other hosts, and the charge levels, are unchecked."], "members": [{"member": "30° Shockley partial (Al core)", "note": "Its charge is 0 at the core and −2 in the perfect crystal.", "r²SCAN": 0.27, "HSE06": 0.38, "dielectric-dependent r²SCAN hybrid": 0.31}, {"member": "30° Shockley partial (Sb core)", "note": "Its charge is −2 at the core and −2 in the perfect crystal. Its record lists doubts.", "r²SCAN": 1.03, "HSE06": 1.08, "dielectric-dependent r²SCAN hybrid": 1.08}, {"member": "90° Shockley partial (Al core; double period)", "note": "Its charge is 0 at the core and −2 in the perfect crystal.", "r²SCAN": 0.5, "HSE06": 0.64, "dielectric-dependent r²SCAN hybrid": 0.54}, {"member": "90° Shockley partial (Sb core; double period)", "note": "Its charge is −2 at the core and −1 in the perfect crystal. Its Fermi level is 40% of the way up the gap. Its record lists doubts.", "r²SCAN": 1.63, "HSE06": 1.65, "dielectric-dependent r²SCAN hybrid": 1.65}], "agreement": {"margin": 0.03, "all methods": {"on_each_member's_sign": {"agree": 4, "disagree": 0}, "on_each_pair's_order": {"agree": 6, "disagree": 0}}, "HSE06 against r²SCAN": {"on_each_member's_sign": {"agree": 4, "disagree": 0}, "on_each_pair's_order": {"agree": 6, "disagree": 0}, "mean_difference": 0.08, "mean_absolute_difference_as_percent_of_the_mean_size": 9.3, "mean_absolute_difference_in_changes_between_members_as_percent_of_their_mean_size": 9.1}, "dielectric-dependent r²SCAN hybrid against r²SCAN": {"on_each_member's_sign": {"agree": 4, "disagree": 0}, "on_each_pair's_order": {"agree": 6, "disagree": 0}, "mean_difference": 0.0375, "mean_absolute_difference_as_percent_of_the_mean_size": 4.4, "mean_absolute_difference_in_changes_between_members_as_percent_of_their_mean_size": 2.0}}}]}